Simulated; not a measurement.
{"formula": "Ta8CN7", "space_group": "Fm-3m", "property": "dilute substitutional solute", "of": {"solute": "La", "on_the_site_of": "Ta"}, "method": {"name": "r²SCAN supercell, relaxed in a fixed cell and corrected for its strain", "program": "dft", "known_error": "In pure non-magnetic metals, plain r²SCAN missed 22 measured heats of solution by 0.13 eV on average and up to 0.5, 32 changes of volume by 0.6 Å³ and up to 3.8, with transition metals' the worst, and 18 bindings with a vacancy by 0.07 eV and up to 0.2, and all three heats at saturation were 0.3 to 0.7 eV too high; no compound was checked."}, "notes": ["One atom of La took the place of one of Ta in a supercell of 96 atoms that repeats every 10.8 Å, and the atoms were relaxed in the fixed cell. Each of two unlike sites was calculated.", "No site between the atoms was calculated. Each relaxation kept its starting symmetry, so a lower form with less would have been missed. Zero-point motion and the entropy of vibrations are left out.", "An element's sites are numbered in the order in which the structure lists them.", "The values leave out spin–orbit coupling."], "caution": "Some of these results are doubtful; see the notes after them.", "values": {"heat_of_solution_from_its_element_eV": null, "heat_of_solution_at_saturation_eV": null, "change_of_volume_Å3_per_solute_atom": null, "strongest_binding_with_a_neighbouring_vacancy_eV": null}, "structure": {"cell": {"a": 8.817}, "sites": [["Ta", "8c", 0.25, 0.25, 0.25], ["Ta", "24e", 0.2426, 0, 0], ["C", "4a", 0, 0, 0], ["N", "4b", 0.5, 0.5, 0.5], ["N", "24d", 0, 0.25, 0.25]], "relaxed_in": "r²SCAN", "starting_structure": "an ordered model of a disordered alloy, made by putting other elements into a structure from the Materials Project or the Crystallography Open Database and relaxing it with the learned potential PET-OMat"}, "ground_state": {"method": "r²SCAN", "program": "dft", "energy_above_hull_meV_per_atom": 325, "magnetic_order": "none"}, "notes_on_the_results": {"notes": ["With the La on Ta1, a check fails. The crystal itself has a lower form, into which the defect lets it relax. With the atom put back, the supercell of 96 atoms relaxes to 53 meV per atom under the crystal, or 5.08 eV in all. There Ta has moved furthest, by 0.31 Å, and to within 0.1 Å the space group is Cm. The electrons or holes that it frees crowd the bands of so small a supercell, which can make its energy far too high. With the La on Ta2, a check fails. The crystal itself has a lower form, into which the defect lets it relax. With the atom put back, the supercell of 96 atoms relaxes to 52 meV per atom under the crystal, or 5.01 eV in all. There Ta has moved furthest, by 0.25 Å, and to within 0.1 Å the space group is R3m. The electrons or holes that it frees crowd the bands of so small a supercell, which can make its energy far too high. With a vacancy of Ta2 at 3.12 Å, a check fails. The crystal itself has a lower form, into which the defect lets it relax. With the atom put back, the supercell of 96 atoms relaxes to 52 meV per atom under the crystal, or 5.00 eV in all. There Ta has moved furthest, by 0.25 Å, and to within 0.1 Å the space group is P1. The electrons or holes that it frees crowd the bands of so small a supercell, which can make its energy far too high. The crystal itself has a lower form, into which the defect lets it relax. With the atom put back, the supercell of 96 atoms relaxes to 51 meV per atom under the crystal, or 4.93 eV in all. There Ta has moved furthest, by 0.22 Å, and to within 0.1 Å the space group is Cm. So the numbers below are only as calculated, and none counts as a value.", "Its heat of solution on Ta1 is −0.80 eV, counted from double hcp La (space group P6_3/mmc), so dissolving it gives off heat. That is for the growth of the host that favours the solute most, with a chemical potential, counted from the element at 0 K, of −1.38 eV for Ta, in equilibrium with elemental C and solid TaN from the Materials Project. It would be −0.43 eV on Ta2. At saturation the heat on Ta1 is 1.50 eV, with chemical potentials, counted from the elements at 0 K, of −1.95 eV for La and −1.02 eV for Ta, in equilibrium with solid TaN from the Materials Project, solid Ta₆C₅ (structure by analogy) and solid La₃Ta₂N₆ from the Materials Project. That heat depends on how stable solid Ta₆C₅ really is, for which only a predicted structure was used. The higher that is, the less dissolves there. The other elements' sites weren't calculated, and may be cheaper. The host lies 325 meV per atom above its competing phases, which set the chemical potentials. Its own atoms' are on average that much higher, and one element's may be several times that, which would shift the heats.", "Relaxing moves the nearest atoms: 6 N by 0.23 Å outwards on average. By the cell's stress and the host's bulk modulus, each atom of La would swell the crystal by 10.0 Å³, or 93% of a mean atom's volume. For the fixed cell's strain, 0.07 eV has been taken off its energy there. For so large a misfit, larger cells changed the heats by up to 0.2 eV in our tests. No moment was put on the solute.", "Its binding energy with a vacancy of Ta2 at 3.12 Å is 0.37 eV, so they attract. There the La, which is on Ta1, moves 0.24 Å towards the empty site. With other neighbours it is −1.88 eV for N2 at 2.20 Å. Each is counted from the solute and the vacancy in cells of their own, with every cell corrected for its strain. A lone vacancy takes −1.65 eV on Ta2 and −1.55 eV on N2, in the growth for which the heat of solution is given."]}, "run_times": {"this_property": ["Choice of a supercell: 2 s on 16 vCPUs (AMD EPYC).", "r²SCAN single point, 3 runs (16 atoms, 810 k-points): 52 to 68 s each on 4 vCPUs (AMD EPYC), summing to 3.1 min.", "r²SCAN single point, 18 runs: from 74 s (95 atoms, 3×3×3 k-mesh, spin-polarised) to 11 min (96 atoms, 135 k-points) on 16 vCPUs (AMD EPYC), summing to 92 min.", "r²SCAN relaxation in a fixed cell, 12 runs (3×3×3 k-mesh): from 81 s (96 atoms, 8 steps) to 10 min (95 atoms, 20 steps) on 16 vCPUs (AMD EPYC), summing to 54 min.", "Together these used 39 vCPU-hours.", "Its runs, timed or not, include those on the perfect crystal, but not any shared ones behind its elements' energies and its competing phases."]}}